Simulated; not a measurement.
{"subject": "Diffusion of one W adatom on Rh(111)", "series": ["Adatoms on Rh(111), in which the adatom changes", "W adatoms on metals' close-packed faces, in which the substrate's metal changes"], "substrate": "The cell has Rh₆₄ and one adatom, in 10.69 × 10.69 Å at 60°, and is 22.1 Å high. It was cut from the fcc crystal (a = 3.780 Å in PBEsol), with close-packed rows along x, and its lowest 32 atoms are held. The clean slab was relaxed in each semilocal method, also from one random shake, which found nothing lower by over 0.02 eV. No other reconstruction was tried, whatever the real face does.", "method": {"PBEsol": "Plane-wave PAW in the DFT code, with a cutoff of 420 eV (the middle of a smooth one), 3 × 3 k-points centred on Γ, Gaussian smearing of 0.15 eV extrapolated to zero, and a dipole correction. Sites and saddles were run without spin, unless a test of each found a lower magnetic state. Each site and saddle is converged to 0.03 eV/Å on DFT's own forces, and each saddle's DFT curvature along its path is negative or nearly zero, unless a doubt says otherwise. Forces had an SCF tolerance of 1e-6 eV an atom, which is looser than the default. Each energy had the default, and the program's search for lower electronic states. In a magnetic slab that search keeps the order of the slab's moments.", "r²SCAN+rVV10": "Converged in the same way at its own lattice constant (+0.2%), with a cutoff of 450 eV. Its points began at PBEsol's, and it had no search of its own for other sites or paths.", "RPBE": "Converged in the same way at its own lattice constant (+1.9%), with a cutoff of 420 eV. Its points began at PBEsol's, and it had no search of its own for other sites or paths.", "search": "The learned potential PET-MAD-S v1.6.0, corrected to this case's 12 PBEsol points, proposed the structures. From 6 unlike places it found 2 sites and traced 2 paths between sites, and 4 exchanges with one surface atom, of which DFT followed the lowest if it came within about 0.6 eV of the hops. Every energy here is DFT's, but which sites a saddle joins, and the stability of each point in other directions, rest on that corrected potential. An exchange that DFT didn't follow can still end far below the adatom's lowest site.", "left_out": "The energies have no zero-point or thermal part, and no spin–orbit coupling. The cell is neutral, and the surface has no defects but those named."}, "known_errors": ["Against 87 measured barriers on flat faces, mostly of metals, r²SCAN+rVV10's median error is 26% (0.08 eV), more often too high than too low, which misses our mark of 20%. Between cases that share an adatom or a substrate and differ by over 0.1 eV, it has the right order in 169 of 186 pairs, with a mean error of 47% of the mean difference. The measurements have errors too, and those of different laboratories sometimes differ severalfold. On the 67 that all three have, the median errors are 25% in r²SCAN+rVV10, 26% in PBEsol and 19% in RPBE.", "Against 26 measured adsorption energies of metal atoms, nearly all on metals, r²SCAN+rVV10's median error is 26% (0.53 eV; always guessing the measured median gives 15%), and it binds too strongly in 21. That misses our mark of 10%.", "A harder search from other starts, begun on another potential, was made for 24 random cases of this sort. It changed none of 31 barriers by over 0.03 eV, and 2 more had a value in only one of the searches. Rearranged structures are only met by chance, and it met one over 0.1 eV below the usual search's lowest in 1 of those cases. In one its lowest site was 1.6 eV (20%) higher.", "In 15 random cases on flat metals, two more layers with a finer k-mesh and more vacuum changed barriers by a mean of 0.01 eV (2% of their mean size) and at most 0.03 eV, and adsorption energies by a mean of 0.04 eV (1% or less of their mean size) and at most 0.14 eV. In 1 case the larger cell gave no barrier. In one more the two cells' lowest sites were unlike structures, 2.8 eV apart.", "In 11 random cases on flat metals, a wider cell changed barriers by a mean of 0.01 eV (3% of their mean size) and at most 0.07 eV, and adsorption energies by a mean of 0.04 eV (1% of their mean size) and at most 0.11 eV. In one more the two cells' lowest sites were unlike structures, 1.1 eV apart."], "meanings": "An adsorption energy is from the clean slab and the free atom, and is negative where the atom binds. A barrier for hopping is the highest saddle on the lowest route that was found from the adatom's lowest site to a copy of it, less that site's energy. A structure counts as rearranged, and not as a site, if an atom of the slab has left its place, or if the adatom lies over 2 Å below where it would touch the slab from above (by covalent radii).", "doubts": ["Some of these results are doubtful; see the notes after them."], "energies_eV": {"barrier for hopping, in the easiest direction": {"PBEsol": 0.466, "r²SCAN+rVV10": 0.463, "RPBE": 0.435}, "adsorption energy": {"PBEsol": -7.266, "r²SCAN+rVV10": -6.371, "RPBE": -5.911}}, "agreement_between_methods": ["The barrier for hopping spans 0.031 eV among these 3 methods, or 7% of their mean size.", "The adsorption energy spans 1.355 eV among these 3 methods, or 21% of their mean size.", "They agree on the sign of each energy that more than one of them gives."], "rates_per_second": {"about": "At 25, 100, 250 and 400 °C, for crossing one copy of that saddle from the site that its barrier counts from, by transition-state theory with no tunnelling or recrossing. Every method takes PBEsol's prefactors, which treat the adatom alone, on a held slab, as a quantum harmonic oscillator. The prefactors haven't been checked against measurements, and an error of 0.1 eV in a barrier changes a rate 49-fold at 25 °C and 5.6-fold at 400 °C.", "hopping, in the easiest direction": {"prefactor": "2.8e12, 2.8e12, 2.8e12, 2.8e12 (from vibrations of 3.4, 3.4 and 5.8 THz at the site, and 4.2 and 5.7 THz across the saddle)", "PBEsol": "3.8e4, 1.4e6, 9.1e7, 9.1e8", "r²SCAN+rVV10": "4.2e4, 1.6e6, 9.7e7, 9.6e8", "RPBE": "1.3e5, 3.8e6, 1.8e8, 1.6e9", "fastest_over_slowest": "3.3, 2.6, 2, 1.7"}}, "routes_in_PBEsol": {"barrier for hopping, in the easiest direction": "Routes of this height span the whole plane. On the corrected potential one of them has 2 moves, of 1.5 and 1.5 Å, and advances by (1.3, 2.3) Å."}, "sites_and_saddles_in_PBEsol": {"lowest site": {"place": "an hcp hollow (above an atom of the second layer)", "nearest_neighbours_A": "3 Rh at 2.28", "height_over_the_clean_slab's_outermost_atom_A": 1.66, "most_displaced_atom_of_the_slab": "Rh, by 0.16 Å", "adatom's_Bader_charge_e": 0.74, "adatom's_Hirshfeld_moment_muB": 0.0, "change_in_the_work_function_eV": -0.78, "atoms_around_the_adatom_A": "W 0.00 0.00 0.00; Rh 0.00 -1.67 -1.56; Rh -1.45 0.83 -1.56; Rh 1.45 0.83 -1.56; Rh -2.70 -1.56 -1.64; Rh 2.70 -1.56 -1.64; Rh 0.00 3.12 -1.64; Rh 0.00 0.00 -3.80"}, "saddle of the hop": {"energy_over_the_lowest_site_eV": 0.466, "place": "a bridge", "nearest_neighbours_A": "2 Rh at 2.23, 1 Rh at 2.59", "height_over_the_clean_slab's_outermost_atom_A": 1.63, "most_displaced_atom_of_the_slab": "Rh, by 0.23 Å", "adatom's_Bader_charge_e": 0.72, "adatom's_Hirshfeld_moment_muB": 0.0, "change_in_the_work_function_eV": -0.71, "adatom's_rough_share_of_the_motion_along_the_path": 0.85, "atoms_around_the_adatom_A": "W 0.00 0.00 0.00; Rh 0.73 1.37 -1.61; Rh -0.82 -1.31 -1.61; Rh 1.89 -1.09 -1.41; Rh -2.02 1.17 -1.49; Rh -0.73 0.42 -3.76; Rh 0.61 -3.49 -1.62; Rh 3.33 1.22 -1.62; Rh -3.45 -1.14 -1.63; Rh -0.74 3.56 -1.63"}, "other site 1": {"energy_over_the_lowest_site_eV": 0.19, "place": "an fcc hollow (above no atom of the second layer)", "nearest_neighbours_A": "3 Rh at 2.28", "height_over_the_clean_slab's_outermost_atom_A": 1.7, "most_displaced_atom_of_the_slab": "Rh, by 0.19 Å", "adatom's_Bader_charge_e": 0.75, "adatom's_Hirshfeld_moment_muB": 0.0, "change_in_the_work_function_eV": -0.75, "atoms_around_the_adatom_A": "W 0.00 0.00 0.00; Rh -1.44 -0.83 -1.55; Rh 0.00 1.66 -1.55; Rh 1.44 -0.83 -1.55; Rh -2.71 1.56 -1.69; Rh 2.71 1.56 -1.69; Rh 0.00 -3.13 -1.69; Rh 0.00 -1.53 -3.84; Rh -1.33 0.77 -3.84; Rh 1.33 0.77 -3.84"}}, "clean_surface": {"work_function_eV": {"PBEsol": 5.29, "r²SCAN+rVV10": 5.21, "RPBE": 4.95}, "top_layer's_d_band_centre_from_the_Fermi_level_eV": {"PBEsol": {"Rh": -1.87}}, "largest_Hirshfeld_moment_of_an_atom_muB": {"PBEsol": 0.0, "r²SCAN+rVV10": 0.5, "RPBE": 0.0}}, "free_atom": {"moment_muB": {"PBEsol": 6.0, "r²SCAN+rVV10": 6.0, "RPBE": 6.0}, "note": "Each is that method's lowest state, while the real atom has 4 unpaired electrons (by ASE's table)."}, "notes_on_the_results": {"doubts": ["The clean slab is magnetic in r²SCAN+rVV10 (up to 0.50 μB on an atom), but not in PBEsol and RPBE. That magnetism may be an error of the functional, which its values then carry."]}, "run_times": ["r²SCAN+rVV10 relaxation of a bulk metal in the DFT code (1 atoms): 9 s on 8 vCPUs (AMD EPYC).", "r²SCAN+rVV10 relaxation of a clean slab (64 atoms): 1,197 s on 16 vCPUs (AMD EPYC).", "PBEsol relaxation of a bulk metal in the DFT code (1 atoms): 8 s on 8 vCPUs (AMD EPYC).", "PBEsol relaxation of a clean slab, 2 runs (64 atoms): 31 to 162 s each on 16 vCPUs (AMD EPYC).", "search for sites and paths on the learned potential PET-MAD-S v1.6.0 (65 atoms): 204 s on 8 vCPUs (AMD EPYC).", "PBEsol single points that steer the search in the DFT code, 2 runs (65 atoms): 206 to 294 s each on 16 vCPUs (Intel Xeon).", "search for sites and paths on the learned potential PET-MAD-S v1.6.0, corrected to the DFT points so far, 2 runs (65 atoms): 144 to 233 s each on 8 vCPUs (AMD EPYC).", "PBEsol points that settle a minimum, and its search for lower states, in the DFT code, 2 runs (65 atoms): 498 to 655 s each on 16 vCPUs (Intel Xeon).", "PBEsol points that settle a saddle, and its search for lower states, in the DFT code (65 atoms): 446 s on 16 vCPUs (Intel Xeon 6975P-C).", "PBEsol single point of a clean slab, with the search for lower states, in the DFT code (64 atoms): 168 s on 16 vCPUs (AMD EPYC).", "PBEsol states of a free atom in the DFT code (1 atoms): 13 s on 8 vCPUs (AMD EPYC).", "PBEsol single points for the adatom's vibrations in the DFT code, 2 runs (65 atoms): 329 to 337 s each on 16 vCPUs (Intel Xeon).", "r²SCAN+rVV10 single point of a clean slab, with the search for lower states, in the DFT code (64 atoms): 282 s on 16 vCPUs (AMD EPYC).", "r²SCAN+rVV10 states of a free atom in the DFT code (1 atoms): 31 s on 8 vCPUs (AMD EPYC).", "r²SCAN+rVV10 points that settle a minimum, and its search for lower states, in the DFT code, 2 runs (65 atoms): 605 to 667 s each on 16 vCPUs (AMD EPYC).", "r²SCAN+rVV10 points that settle a saddle, and its search for lower states, in the DFT code (65 atoms): 569 s on 16 vCPUs (AMD EPYC).", "RPBE relaxation of a bulk metal in the DFT code (1 atoms): 8 s on 8 vCPUs (AMD EPYC).", "RPBE relaxation of a clean slab, 2 runs (64 atoms): 42 to 255 s each on 16 vCPUs (AMD EPYC).", "RPBE single point of a clean slab, with the search for lower states, in the DFT code (64 atoms): 211 s on 16 vCPUs (AMD EPYC).", "RPBE states of a free atom in the DFT code (1 atoms): 13 s on 8 vCPUs (AMD EPYC).", "RPBE points that settle a minimum, and its search for lower states, in the DFT code, 2 runs (65 atoms): 400 to 436 s each on 16 vCPUs (Intel Xeon 6975P-C).", "RPBE points that settle a saddle, and its search for lower states, in the DFT code (65 atoms): 738 s on 16 vCPUs (Intel Xeon)."]}